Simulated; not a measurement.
{"formula": "Mg3Ni3PdO8", "space_group": "R-3m", "property": "effective masses", "method": {"name": "r²SCAN+U without spin–orbit coupling or phonons, as the bare bands' conductivity masses, averaged over each edge's carriers at 300 K", "program": "The DFT code and BoltzTraP2 26.3.1", "known_error": "We have no test on magnets, whose masses depend strongly on the functional and the U."}, "notes": ["A carrier's mass is the harmonic mean over directions.", "The distance to the next band is the least at one k-point, among the states within 0.1 eV of the edge.", "The moments are held in their order, which a real crystal may have lost at 300 K. Another order, even of nearly the same energy, can halve or double a heavy mass.", "Values are capped at 50 mₑ. A heavier mass is only rough, and the interpolation's noise can make it far too light.", "These masses can depend strongly on the U, and with the same U two codes differed by a quarter in one of our tests. Real carriers in such a crystal may hop as small polarons, which are left out.", "The remaining notes are on the crystal's structure and ground state.", "In our tests on oxides of divalent Mn or Ni, the gap in r²SCAN with a U was mostly too narrow, by up to 1.8 eV.", "r²SCAN+U can choose the wrong magnetic order, or give one to a crystal that really has none."], "structure": {"cell": {"a": 5.961, "c": 14.516}, "sites": [["Mg", "9d", 0.5, 0, 0.5], ["Ni", "9e", 0.5, 0, 0], ["Pd", "3a", 0, 0, 0], ["O", "6c", 0, 0, 0.2485], ["O", "18h", 0.1581, 0.8419, 0.0791]], "relaxed_in": "r²SCAN+U (U = 2.4 eV on Ni)", "starting_structure": "a calculated one from the Alexandria database"}, "values": {"electron_mass_mₑ": 0.94, "electron_masses_by_direction_mₑ": {"in the ab plane": 0.96, "along c": 0.91}, "electron_density_of_states_mass_mₑ": 1.9, "effective_density_of_conduction_states_at_300_K_per_cm3": 6.6e+19, "distance_to_the_next_conduction_band_of_its_spin_eV": 0.48, "hole_mass_mₑ": 2.3, "hole_masses_by_direction_mₑ": {"in the ab plane": 1.5, "along c": "over 50"}, "hole_density_of_states_mass_mₑ": 5.3, "effective_density_of_valence_states_at_300_K_per_cm3": 3.1e+20, "distance_to_the_next_valence_band_of_its_spin_eV": 0.0}, "ground_state": {"method": "r²SCAN+U", "program": "dft", "energy_above_hull_meV_per_atom": 10, "magnetic_order": "antiferromagnetic"}, "notes_on_the_results": {"notes": ["Holes: 1.53 mₑ in the ab plane and 1200 along c, with a harmonic mean of 2.29. Their density-of-states mass, with all bands and valleys, is 5.33 mₑ. Two bands of one spin meet at the edge.", "The magnetic cell is twice as large as the crystal's primitive cell. That folds the bands, so the next band can be the same one, brought from another wavevector."]}, "run_times": {"this_property": ["r²SCAN+U single point with band energies, 5 runs (30 atoms, 200 k-points, spin-polarised): from 31 s (bands at 28 k-points) to 1.7 min (bands at 320 k-points) on 16 vCPUs (AMD EPYC), summing to 5.9 min.", "BoltzTraP2, band interpolation and Boltzmann transport (30 atoms, 16 bands, 401 irreducible k-points): 10 s on 4 vCPUs (AMD EPYC).", "Together these used 95 vCPU-minutes."]}}